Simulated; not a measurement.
{"material": "Er₅Ga₃ on ZnO(000-1)", "family": "contacts to zinc oxide and gallium oxide", "design": {"semiconductor": "ZnO", "face": "(000-1)", "contact": "Er5Ga3"}, "name": "Er₅Ga₃ on ZnO(000-1)", "semiconductor": "ZnO", "semiconductor_face": "(000-1)", "contact": "Er5Ga3", "contact_structure": "relaxed from COD 1525047", "contact_space_group": "P6_3/mcm", "spin": "none, so any magnetic order is left out", "terminating_element": null, "segregated_element": null, "method": "Periodic cells of alternating semiconductor and contact, each with two interfaces and its own orientation of the contact, which takes the strain. The learned potential PET-MAD chose each cell's endings and arrangement. Our DFT code then relaxed all but the semiconductor's middle in r²SCAN (PAW, 480 eV). That build's own runs of the bulk crystals set its energies and levels against tables of the crystals' lattices, energies of formation and HSE06 band edges. A barrier joins r²SCAN's Fermi level to the bulk's HSE06 band edges through the electrostatic potential in that middle, with spin–orbit coupling in the valence edge. It is the named face's, and the interface energy is the mean of that face's and the opposite one's. The interface energy is against the bulk semiconductor and the strained contact, whose strain energy is the learned potential's, at the chemical potentials given, which are in the middle of any range that is left free, and against the pure element for any added atoms. That with no reservoir has each cell at the potentials that favour it least, of those that the two crystals allow. A relaxation has settled once its forces are under 0.12 eV/Å and the next step promises under 0.03 eV, or once they are under 0.35 eV/Å and two steps have gained under 0.03 eV.", "check_against_measurements": {"summary": "This method failed its comparison with measurements on such contacts. Against published electron barriers of 28 contacts on ZnO and β-Ga₂O₃, it was 0.57 eV off (root mean square), and 0.28 eV too low on average. The difference between two contacts was 0.75 eV off, which is worse than the 0.25 eV of predicting none, as it makes barriers vary with the metal far more than measured ones do. Compounds and interface energies are unchecked. That comparison came before the search was made to favour stoichiometric faces, and a rerun of most of its cases was still worse than predicting none. The calculated gaps of ZnO and β-Ga₂O₃ are only 2.50 and 4.19 eV, against a measured 3.35 (as quoted in Allen's thesis, University of Canterbury, 2008) and 4.88 (as quoted by Mock et al., Physical Review B 96, 245205, 2017), so hole barriers are probably too low. So these values are this method's, and aren't known to be a real contact's.", "properties": {}}, "notes": ["on this polar face the barrier is rough, as the potential's slope in the semiconductor's middle is followed in a straight line to the face", "the 4f electrons of Er are held in the core, as for a trivalent atom", "every interface is clean and at 0 K; the search lets the outer 3 to 4 Å of each crystal mix, which for a reactive metal can take up most or all of the contact, as that may be only 11 Å thick", "the search is short and can miss the lowest arrangement, and the barriers have no image lowering or band bending", "the k-mesh is shifted to leave out the zone's centre, so states at a band's very edge aren't sampled; a negative barrier means that the Fermi level lies in the band, and its size is rough", "VASP supplied the band edges' small steps from the k-mesh to the true extrema, and the spin–orbit shift", "the learned potential was given Y in place of Er", "in choosing the cells, any more or less O than a stoichiometric face has was priced at whichever end of the semiconductor's range of chemical potentials favours it least", "the search could add or remove outer atoms, so the element that meets the contact needn't be the one that usually ends this face"], "caution": "Some of these results are doubtful; see the notes after them.", "electron_barrier_eV": -0.78, "hole_barrier_eV": 3.28, "hse06_band_gap_eV": 2.5, "interface_energy_J_per_m2": -5.34, "interface_energy_with_no_reservoir_J_per_m2": -3.48, "values_are": "means over the cells", "cells_without_a_result": 0, "barrier_standard_error_eV": 0.27, "barrier_standard_error_is": "from the 0.27 eV by which such a contact's cells usually scatter", "chemical_potentials_against_the_elements_eV": {"Zn": -1.64, "O": -1.64, "Er": -0.45, "Ga": -0.75}, "cells": [{"contact_face": "(0001)", "contact_strains_percent": [1.0, 1.0], "area_angstrom2": 63.6, "formula": "Er27Ga14O63Zn55", "electron_barrier_eV": -0.78, "hole_barrier_eV": 3.28, "interface_energy_J_per_m2": -5.34, "rough_electron_barrier_at_the_opposite_face_eV": null, "depth_of_the_deepest_atom_whose_bonding_differs_from_the_bulks_angstrom": 5.5, "k_mesh": [4, 4, 1], "largest_force_eV_per_angstrom": 0.166, "relaxation_settled": true, "thickest_mixed_layer_angstrom": 8.7, "contact_atoms": 41, "contact_atoms_over_3.6_angstrom_from_the_semiconductors": 10, "structure_from_the_learned_potential": {"lattice_angstrom": [[6.478, 5.61, 0.0], [-8.097, 2.805, 0.0], [3.766, -1.041, 38.313]], "species": ["Ga", "Er", "Ga", "Ga", "Er", "Er", "Ga", "O", "Ga", "O", "O", "Er", "O", "Er", "O", "Er", "O", "Er", "O", "O", "O", "Er", "O", "O", "Er", "Er", "O", "Zn", "O", "Zn", "O", "Zn", "Zn", "Zn", "Zn", "Zn", "Zn", "Zn", "Zn", "Zn", "Zn", "Zn", "Zn", "O", "O", "O", "O", "O", "O", "O", "Zn", "Zn", "Zn", "Zn", "Zn", "Zn", "Zn", "O", "O", "O", "O", "O", "O", "O", "Zn", "Zn", "Zn", "Zn", "Zn", "Zn", "Zn", "O", "O", "O", "O", "O", "O", "O", "Zn", "Zn", "Zn", "Zn", "Zn", "Zn", "Zn", "O", "O", "O", "O", "O", "O", "O", "Zn", "Zn", "Zn", "Zn", "Zn", "Zn", "Zn", "O", "O", "O", "O", "O", "O", "O", "Zn", "Zn", "Zn", "Zn", "Zn", "Zn", "Zn", "O", "O", "O", "O", "O", "O", "O", "Zn", "Er", "Zn", "Zn", "Er", "O", "O", "O", "O", "O", "Zn", "Zn", "Er", "Er", "Er", "Ga", "Ga", "Zn", "O", "Ga", "Er", "Er", "Er", "Er", "Ga", "Er", "Ga", "Ga", "O", "Er", "Er", "Er", "Er", "Er", "Ga", "Ga", "Ga", "Er", "Er"], "cartesian_positions_angstrom": [[-4.346, 1.902, -15.656], [1.672, 1.172, -15.427], [-2.203, 7.546, -15.275], [0.117, 3.724, -14.865], [-2.862, 4.637, -14.796], [3.24, 5.255, -14.203], [-0.047, 6.243, -14.25], [-6.064, 3.785, -13.304], [1.798, 2.922, -13.025], [-3.267, 4.121, -12.72], [3.721, 6.465, -12.354], [-4.753, 2.386, -12.269], [-0.076, 6.652, -12.398], [-1.663, 2.822, -11.904], [0.404, 2.316, -11.859], [0.163, 0.078, -12.193], [2.804, 3.518, -11.498], [-3.55, 5.13, -10.704], [-2.577, 7.111, -10.758], [-1.294, 4.356, -10.449], [-6.278, 2.868, -10.622], [3.64, 5.59, -10.276], [-1.033, 1.469, -9.715], [-3.519, 2.696, -10.314], [-0.393, 6.286, -10.166], [1.112, 2.978, -9.909], [1.489, 5.202, -9.746], [-2.02, 2.908, -8.65], [-5.09, 5.092, -9.035], [-5.096, 3.05, -8.874], [3.654, 5.371, -7.888], [4.101, 3.357, -7.709], [-0.679, 0.395, -8.035], [1.721, 6.113, -7.85], [-1.723, 5.118, -7.561], [-0.338, 7.369, -7.476], [-4.882, 2.755, -5.665], [-3.214, 5.556, -5.511], [-1.666, 2.858, -5.805], [0.007, 5.626, -5.638], [0.009, 0.035, -5.603], [1.586, 2.83, -5.214], [3.32, 5.639, -5.567], [-6.444, 3.76, -4.92], [3.237, 3.772, -4.944], [-3.289, 3.67, -4.942], [-1.632, 6.573, -4.873], [-1.588, 1.014, -4.985], [-0.056, 3.756, -4.959], [1.675, 6.503, -4.917], [-6.478, 3.74, -2.929], [3.239, 3.74, -2.929], [-3.239, 3.74, -2.929], [-1.619, 6.545, -2.929], [-1.619, 0.935, -2.929], [0.0, 3.74, -2.929], [1.619, 6.545, -2.929], [-4.858, 2.805, -2.296], [-3.239, 5.61, -2.296], [-1.619, 2.805, -2.296], [0.0, 5.61, -2.296], [0.0, 0.0, -2.296], [1.619, 2.805, -2.296], [3.239, 5.61, -2.296], [-4.858, 2.805, -0.316], [-3.239, 5.61, -0.316], [-1.619, 2.805, -0.316], [0.0, 5.61, -0.316], [0.0, 0.0, -0.316], [1.619, 2.805, -0.316], [3.239, 5.61, -0.316], [-6.478, 3.74, 0.316], [3.239, 3.74, 0.316], [-3.239, 3.74, 0.316], [-1.619, 6.545, 0.316], [-1.619, 0.935, 0.316], [0.0, 3.74, 0.316], [1.619, 6.545, 0.316], [-6.478, 3.74, 2.296], [3.239, 3.74, 2.296], [-3.239, 3.74, 2.296], [-1.619, 6.545, 2.296], [-1.619, 0.935, 2.296], [0.0, 3.74, 2.296], [1.619, 6.545, 2.296], [-4.858, 2.805, 2.929], [-3.239, 5.61, 2.929], [-1.619, 2.805, 2.929], [0.0, 5.61, 2.929], [0.0, 0.0, 2.929], [1.619, 2.805, 2.929], [3.239, 5.61, 2.929], [-4.859, 2.846, 4.896], [-3.219, 5.56, 4.872], [-1.65, 2.754, 4.9], [0.04, 5.648, 4.884], [-0.006, 0.0, 4.887], [1.59, 2.808, 4.882], [3.244, 5.601, 4.891], [-6.494, 3.749, 5.56], [3.253, 3.706, 5.474], [-3.229, 3.727, 5.639], [-1.622, 6.533, 5.52], [-1.617, 0.896, 5.611], [-0.044, 3.762, 5.476], [1.655, 6.592, 5.554], [3.294, 3.615, 7.397], [-1.643, 6.484, 7.442], [-0.132, 3.806, 7.4], [-1.642, 0.715, 7.58], [-6.593, 3.849, 7.508], [1.747, 6.679, 7.506], [-3.168, 3.714, 7.608], [0.098, 5.713, 8.114], [1.518, 2.934, 8.072], [3.169, 5.446, 8.168], [-1.58, 2.663, 8.18], [-4.947, 2.96, 8.302], [-3.216, 5.607, 8.307], [-1.532, 8.308, 8.311], [-0.826, 2.066, 9.866], [1.645, 4.53, 9.734], [-4.754, 3.904, 9.979], [-3.27, 6.463, 10.238], [-0.316, 7.149, 10.043], [1.786, 6.568, 10.462], [-0.344, 4.998, 10.651], [2.97, 2.962, 10.604], [-3.389, 3.654, 11.479], [-6.094, 3.155, 11.517], [0.104, 1.277, 11.949], [5.245, 4.698, 12.516], [-1.398, 4.175, 12.194], [-4.171, 1.741, 12.304], [-4.908, 4.938, 12.646], [-2.457, 5.883, 14.467], [0.6, 2.79, 14.304], [-1.541, 1.314, 13.853], [-4.78, 3.149, 14.006], [0.115, 5.353, 14.572], [-6.872, 2.657, 14.524], [3.27, 4.82, 15.061], [0.434, 3.73, 17.216], [-1.796, 6.49, 17.337], [-4.609, 5.666, 17.316], [-3.327, 3.165, 15.611], [-0.825, 1.106, 16.448], [1.14, 6.569, 16.633], [-1.131, 4.497, 18.777], [-6.134, 3.288, 18.27], [3.451, 5.755, 18.22], [0.295, 5.642, 20.243], [-3.156, 4.805, 19.807], [-0.824, 2.253, 19.94], [-3.87, 2.012, 20.303], [-1.766, 7.756, 20.236], [2.027, 3.131, 19.702], [3.664, 4.886, 21.364], [-5.914, 3.641, 21.749]]}, "structure_relaxed_in_r2scan": {"lattice_angstrom": [[6.478, 5.61, 0.0], [-8.097, 2.805, 0.0], [3.487, -0.912, 37.963]], "species": ["Ga", "Er", "Ga", "Ga", "Er", "Er", "Ga", "O", "Ga", "O", "O", "Er", "O", "Er", "O", "Er", "O", "Er", "O", "O", "O", "Er", "O", "O", "Er", "Er", "O", "Zn", "O", "Zn", "O", "Zn", "Zn", "Zn", "Zn", "Zn", "Zn", "Zn", "Zn", "Zn", "Zn", "Zn", "Zn", "O", "O", "O", "O", "O", "O", "O", "Zn", "Zn", "Zn", "Zn", "Zn", "Zn", "Zn", "O", "O", "O", "O", "O", "O", "O", "Zn", "Zn", "Zn", "Zn", "Zn", "Zn", "Zn", "O", "O", "O", "O", "O", "O", "O", "Zn", "Zn", "Zn", "Zn", "Zn", "Zn", "Zn", "O", "O", "O", "O", "O", "O", "O", "Zn", "Zn", "Zn", "Zn", "Zn", "Zn", "Zn", "O", "O", "O", "O", "O", "O", "O", "Zn", "Zn", "Zn", "Zn", "Zn", "Zn", "Zn", "O", "O", "O", "O", "O", "O", "O", "Zn", "Er", "Zn", "Zn", "Er", "O", "O", "O", "O", "O", "Zn", "Zn", "Er", "Er", "Er", "Ga", "Ga", "Zn", "O", "Ga", "Er", "Er", "Er", "Er", "Ga", "Er", "Ga", "Ga", "O", "Er", "Er", "Er", "Er", "Er", "Ga", "Ga", "Ga", "Er", "Er"], "cartesian_positions_angstrom": [[-4.039, 1.968, -15.829], [2.01, 1.162, -15.464], [-1.85, 7.594, -15.432], [0.397, 3.736, -15.1], [-2.622, 4.679, -14.829], [3.496, 5.336, -14.438], [0.308, 6.264, -14.319], [-5.64, 3.772, -13.418], [2.303, 2.951, -13.164], [-2.854, 4.106, -12.802], [3.853, 6.494, -12.631], [-4.334, 2.409, -12.324], [0.402, 6.656, -12.503], [-1.27, 2.741, -11.985], [0.834, 2.399, -12.07], [0.648, 0.131, -12.135], [3.259, 3.395, -11.533], [-3.099, 5.045, -10.745], [-2.132, 6.995, -11.05], [-0.891, 4.305, -10.595], [-5.886, 2.821, -10.719], [4.022, 5.393, -10.659], [-0.654, 1.342, -10.248], [-3.13, 2.711, -10.436], [0.033, 6.192, -10.334], [1.552, 2.924, -10.097], [1.871, 5.104, -9.921], [-1.643, 2.808, -8.869], [-4.747, 4.946, -9.164], [-4.844, 2.953, -8.91], [4.357, 5.078, -8.594], [4.352, 3.258, -7.838], [-0.323, 0.155, -8.338], [2.32, 5.49, -7.921], [-1.431, 5.119, -7.623], [0.028, 7.235, -7.549], [-4.886, 2.747, -5.598], [-3.155, 5.55, -5.553], [-1.621, 2.785, -5.685], [0.022, 5.659, -5.608], [0.035, -0.018, -5.701], [1.642, 2.856, -5.287], [3.209, 5.559, -5.64], [-6.463, 3.772, -4.935], [3.31, 3.698, -4.876], [-3.25, 3.655, -4.95], [-1.631, 6.582, -4.847], [-1.609, 0.921, -5.02], [-0.02, 3.75, -4.947], [1.643, 6.527, -4.858], [-6.478, 3.74, -2.929], [3.239, 3.74, -2.929], [-3.239, 3.74, -2.929], [-1.619, 6.545, -2.929], [-1.619, 0.935, -2.929], [0.0, 3.74, -2.929], [1.619, 6.545, -2.929], [-4.858, 2.805, -2.296], [-3.239, 5.61, -2.296], [-1.619, 2.805, -2.296], [0.0, 5.61, -2.296], [0.0, 0.0, -2.296], [1.619, 2.805, -2.296], [3.239, 5.61, -2.296], [-4.858, 2.805, -0.316], [-3.239, 5.61, -0.316], [-1.619, 2.805, -0.316], [0.0, 5.61, -0.316], [0.0, 0.0, -0.316], [1.619, 2.805, -0.316], [3.239, 5.61, -0.316], [-6.478, 3.74, 0.316], [3.239, 3.74, 0.316], [-3.239, 3.74, 0.316], [-1.619, 6.545, 0.316], [-1.619, 0.935, 0.316], [0.0, 3.74, 0.316], [1.619, 6.545, 0.316], [-6.478, 3.74, 2.296], [3.239, 3.74, 2.296], [-3.239, 3.74, 2.296], [-1.619, 6.545, 2.296], [-1.619, 0.935, 2.296], [0.0, 3.74, 2.296], [1.619, 6.545, 2.296], [-4.858, 2.805, 2.929], [-3.239, 5.61, 2.929], [-1.619, 2.805, 2.929], [0.0, 5.61, 2.929], [0.0, 0.0, 2.929], [1.619, 2.805, 2.929], [3.239, 5.61, 2.929], [-4.861, 2.848, 4.907], [-3.222, 5.564, 4.876], [-1.652, 2.752, 4.91], [0.047, 5.655, 4.886], [-0.007, 0.01, 4.891], [1.59, 2.811, 4.886], [3.249, 5.609, 4.899], [-6.497, 3.756, 5.568], [3.249, 3.711, 5.478], [-3.229, 3.73, 5.633], [-1.618, 6.539, 5.504], [-1.616, 0.892, 5.634], [-0.042, 3.767, 5.47], [1.658, 6.592, 5.566], [3.273, 3.624, 7.405], [-1.636, 6.505, 7.424], [-0.128, 3.839, 7.394], [-1.641, 0.704, 7.621], [-6.605, 3.862, 7.526], [1.752, 6.687, 7.529], [-3.174, 3.739, 7.613], [0.101, 5.73, 8.122], [1.499, 2.96, 8.088], [3.157, 5.44, 8.206], [-1.581, 2.676, 8.159], [-4.936, 2.976, 8.276], [-3.212, 5.632, 8.277], [-1.514, 8.293, 8.32], [-0.812, 2.179, 9.85], [1.65, 4.527, 9.763], [-4.847, 3.859, 9.982], [-3.292, 6.437, 10.202], [-0.341, 7.063, 10.035], [1.741, 6.566, 10.435], [-0.352, 4.941, 10.607], [2.941, 2.922, 10.561], [-3.399, 3.643, 11.422], [-6.136, 3.088, 11.488], [0.105, 1.266, 11.896], [5.131, 4.758, 12.448], [-1.43, 4.115, 12.121], [-4.23, 1.788, 12.255], [-4.828, 5.001, 12.608], [-2.441, 5.852, 14.305], [0.66, 2.88, 14.232], [-1.524, 1.415, 13.812], [-4.814, 3.213, 13.909], [0.211, 5.458, 14.363], [-6.879, 2.702, 14.344], [3.224, 4.914, 14.883], [0.471, 3.92, 17.0], [-1.766, 6.59, 17.102], [-4.538, 5.812, 17.152], [-3.327, 3.218, 15.445], [-0.677, 1.274, 16.346], [1.168, 6.71, 16.472], [-1.124, 4.678, 18.485], [-6.102, 3.417, 18.026], [3.509, 5.87, 17.92], [0.295, 5.791, 19.896], [-3.081, 5.001, 19.62], [-0.812, 2.448, 19.564], [-3.887, 2.128, 19.992], [-1.715, 7.955, 19.947], [2.052, 3.262, 19.432], [3.658, 5.088, 20.982], [-5.853, 3.798, 21.407]]}}], "notes_on_the_results": {"why_null": "Values of rough_electron_barrier_at_the_opposite_face_eV that aren't known to be sound are left out.", "notes": ["in cell 1 one or more of the contact's atoms have at least four O neighbours, as in their oxide, which the mixed layer's thickness can miss; the barrier is that of this reacted interface", "in cell 1 the two interfaces together hold much more O than the semiconductor's formula gives, as the search could add and remove atoms; a real contact with less O to draw on could have another barrier", "at electron barriers under 0.37 eV the Fermi level is inside r²SCAN's own conduction band, whose electrons may hold the barrier up", "in its cell the two crystals have mixed, so the interface isn't abrupt: the barrier there is that of the mixed layer found, and not of the contact's own crystal and face, and the interface energy includes the heat of that reaction, as far as this thin cell and short search let it go", "the search could add or remove atoms at the chemical potentials given, as if from a reservoir, and the interface energy includes what that gained; had the two crystals been their only source, with pure elements left over, the same cells would give −3.48 J/m², or less if those elements reacted in turn", "the learned potential has this contact's own cell up to 4% from r²SCAN's, so its choice of cells, and the strain energy that the interface energy rests on, are less sure", "the bulk lattices, and any relaxation that isn't's, with its printed forces, are from older builds, which hold a lanthanide's 4f shell in the core by other PAW files: pslibrary's, with an added f projector"]}, "run_times": ["structure search with the learned potential PET-MAD (159 atoms): 722 s on 16 vCPUs (AMD EPYC).", "r²SCAN relaxation in our DFT code (159 atoms): 919 s on 16 vCPUs (AMD EPYC).", "r²SCAN single point of a contact's cell in our DFT code (159 atoms): 104 s on 32 vCPUs (Intel Xeon).", "r²SCAN single point of the bulk semiconductor in our DFT code (4 atoms): 3 s on 16 vCPUs (AMD EPYC).", "r²SCAN single points of the bulk references in our DFT code, 6 runs (2 to 16 atoms): 3 to 57 s each on 8 vCPUs (AMD EPYC, Intel Xeon)."]}